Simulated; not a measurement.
{"formula": "Mg2Sn", "space_group": "Fm-3m", "property": "point defect", "of": {"defect": "N on Sn's site"}, "method": {"name": "r²SCAN supercell at one k-point, searched from several starting structures in PBEsol, corrected for its size, and set against HSE06's band edges", "program": "VASP 6.6.1, with our DFT code for the band edges and the permittivity, and pydefect 0.10.1 for the correction"}, "notes": ["Charges from +1 to −1 were calculated, in a supercell of 48 atoms whose images lie 11.7 Å apart. There, at one mean-value k-point, away from Γ, VASP relaxed eleven defect structures with PBEsol, and then, with r²SCAN, the best at each charge that the defect held. A relaxation stops, often at its first step in the second functional, once it is predicted to gain under 4 meV more in the first or 8 meV in the second, and that gain is counted. One that runs out of steps may have up to 50 meV left. The size correction (after Kumagai and Oba) uses a static permittivity of 22.", "Aligned by the mean electrostatic potential, HSE06's valence-band top lies 0.12 eV below r²SCAN's, and its conduction-band bottom 0.10 eV below r²SCAN's, whose gap is 0.17 eV with the supercell's settings. Unless it is said below, a deep level stays put while those edges move, so its depth changes by that edge's shift.", "N₂ is taken as no richer than at 1000 K and 1 bar, and all else is at 0 K.", "The values leave out spin–orbit coupling.", "The remaining notes are on the crystal's structure and ground state.", "With spin–orbit coupling a gap in r²SCAN is usually too narrow, so it needn't be nearer the real one than the gap without."], "caution": "Some of these results are doubtful; see the notes after them.", "values": {"host_band_gap_eV": 0.2, "stable_charges": [1, 0], "transition_levels": [{"charges": "+1/0", "above_valence_band_eV": 0.06, "below_conduction_band_eV": 0.14}], "formation_energy_with_fermi_level_at_valence_band_top_eV": {"+1": 2.81, "0": 2.87, "-1": 3.19}, "formation_energy_with_fermi_level_in_mid_gap_eV": 2.87, "growth_for_these_energies": {"favours_the_defect": "most", "chemical_potentials_from_elements_at_0_K_eV": {"N": -2.31, "Sn": -0.78}, "in_equilibrium_with": ["elemental Mg", "solid Mg₃N₂ from the Materials Project"]}, "unpaired_electrons": {"+1": 0, "0": 1}}, "structure": {"cell": {"a": 6.76}, "sites": [["Mg", "8c", 0.25, 0.25, 0.25], ["Sn", "4a", 0, 0, 0]], "relaxed_in": "r²SCAN", "starting_structure": "a measured one from the Crystallography Open Database"}, "ground_state": {"method": "r²SCAN", "program": "our DFT code", "energy_above_hull_meV_per_atom": 0, "magnetic_order": "none"}, "notes_on_the_results": {"notes": ["No negative state was found to be stable in the gap (though the crossing (0/−1) lies only 0.13 eV inside the conduction band).", "At a charge of +1, it has 4 Mg at 2.10 Å, where Sn had 8 Mg at 2.93 Å (of which 4 Mg are now 3.86 to 3.89 Å away), and lies 1.1 Å off the site. At a charge of 0, with one unpaired electron and 47% of the atoms' spin on one N, it has 4 Mg at 2.07 Å, where Sn had 8 Mg at 2.93 Å (of which 4 Mg are now 3.89 Å away), and lies 1.3 Å off the site.", "The level (+1/0) lies inside r²SCAN's own valence band, and would leave the gap if it moved with that edge to HSE06's. The level (+1/0) lies so near the valence-band top that the charge +1 may not be stable. Only the nearest neighbours are listed, so longer bonds may be left out.", "The remaining notes are on the crystal's structure and ground state.", "In r²SCAN, a gap as narrow as this crystal's is often half the real one, or less."], "on_the_method": {"known_error": "Twenty donors' levels were 0.15 eV from measured ones on average, but the seven deeper than 0.1 eV were 0.4 off and the worst 1.4; formation energies were 0.5 eV off for Schottky and Frenkel pairs, nearly all in halides, and a like calculation of neutral oxygen vacancies was 0.8 eV off."}}, "run_times": {"this_property": ["Our DFT code, r²SCAN single point (3 atoms, 5×5×5 k-mesh): 3 s on 4 vCPUs (Intel Xeon 6975P-C).", "Our DFT code, HSE06 single point with band energies (3 atoms, 6×6×6 k-mesh, bands at 2 k-points): 15 s on 16 vCPUs (Intel Xeon).", "Our DFT code, r²SCAN single point with band energies (3 atoms, 6×6×6 k-mesh, bands at 4 k-points): 3 s on 4 vCPUs (AMD EPYC).", "Our DFT code, r²SCAN DFPT Γ-point phonons, permittivity and Born charges with their ground state (3 atoms, 6×6×6 k-mesh, 9×9×9 k-mesh for the density and further k-points of its own for the field's response): 38 s on 4 vCPUs (AMD EPYC).", "pydefect, finite-size charge corrections, 9 runs: 2 to 3 s each on 4 vCPUs (AMD EPYC), summing to 20 s.", "Its runs, timed or not, include those on the perfect crystal, and any on an element, but not those behind its hull of competing phases."]}}